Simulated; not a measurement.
{"formula": "NaYF4", "space_group": "P4/mmm", "property": "spin–orbit splittings at the band edges", "method": {"name": "r²SCAN with spin–orbit coupling", "program": "dft", "known_error": "In our tests on 11 semiconductors with no atom heavier than tellurium, r²SCAN's split-off energies were typically 5% under the measured ones (in Carrier and Wei, arXiv:cond-mat/0403409), while its gaps are usually too narrow, and its spin splittings have had only one test against measurement (Sakano et al., arXiv:1205.3005)."}, "notes": ["The bands, and so the gap, were made self-consistent with spin–orbit coupling, with no atom moved.", "The crystal has an inversion, which with time reversal keeps every level twofold, so no band's spins are split.", "The remaining notes are on the crystal's structure and ground state.", "The gap of a halide in r²SCAN is typically 25 to 35% too narrow, by our tests."], "values": {"r²SCAN_gap_without_the_coupling_eV": 7.78, "r²SCAN_gap_with_the_coupling_eV": 7.78, "valence_top_at": "M", "conduction_bottom_at": "Γ", "valence_spin_splitting_meV": 0, "valence_spin_splitting_coefficient_α_eV_Å": 0, "conduction_spin_splitting_meV": 0, "conduction_spin_splitting_coefficient_α_eV_Å": 0}, "structure": {"cell": {"a": 3.789, "c": 5.451}, "sites": [["Na", "1a", 0, 0, 0], ["Y", "1d", 0.5, 0.5, 0.5], ["F", "4i", 0, 0.5, 0.2675]], "relaxed_in": "r²SCAN", "starting_structure": "a calculated one from the Alexandria database"}, "ground_state": {"method": "r²SCAN", "program": "dft", "energy_above_hull_meV_per_atom": 19, "magnetic_order": "none"}, "notes_on_the_results": {"notes": ["Without the coupling, neither edge is a threefold level that lies clear of the other bands, so no split-off energy is given.", "The remaining notes are on the crystal's structure and ground state.", "The crystal lies 19 meV per atom above another structure of this formula, one from the Materials Project in space group P1."]}, "run_times": {"this_property": ["r²SCAN+SOC single point with band energies (6 atoms, 108 k-points, with a search for the band edges over many further k-points): 5 s on 16 vCPUs (Intel Xeon)."]}}